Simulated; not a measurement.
{"formula": "WOF3", "space_group": "P2_12_12_1", "property": "band gap", "method": {"name": "HSE06, without phonons or spin–orbit coupling", "program": "dft", "known_error": "In our one test on a magnet of a 4d or 5d metal HSE06's gap was about 2 eV wider than the measured one, and in 44 magnetic insulators of 3d metals it missed by 0.7 eV on average."}, "notes": ["Those differ slightly, which adds to the error of any difference between the runs, and can by itself fail a check.", "Spin–orbit coupling, which is left out, may change this gap.", "An atomic sphere holds only a third to three quarters of a 4d or 5d ion's spin.", "Coordinates of k are in the reciprocal axes of the conventional cell.", "The remaining notes are on the crystal's structure and ground state.", "The gap in r²SCAN+U may be too narrow, but a U on Mo or W can also open a gap in a crystal that is really a metal.", "The magnetic orders were compared without spin–orbit coupling, which is strong on W, and can change which is lowest.", "r²SCAN+U can choose the wrong magnetic order, or give one to a crystal that really has none.", "A U can give moments to a compound with one d electron that really has none, as it does the metal SrVO₃, and VO₂, whose ions really pair."], "values": {"band_gap_eV": 1.17, "gap_type": "direct", "valence_top_at": "zone-boundary point k = (0, 0, 0.5)", "conduction_bottom_at": "zone-boundary point k = (0, 0, 0.5)", "least_direct_gap_eV": 1.17, "band_gap_with_spin_orbit_eV": null, "sizes_of_the_largest_moments_within_atomic_spheres_μB": {"W": 0.41}}, "structure": {"cell": {"a": 5.103, "b": 5.555, "c": 9.226}, "sites": [["W", "4a", 0.1521, 0.1272, 0.1424], ["O", "4a", 0.0152, 0.3785, 0.2418], ["F", "4a", 0.0286, 0.8982, 0.7407], ["F", "4a", 0.1712, 0.6448, 0.4978], ["F", "4a", 0.2394, 0.1052, 0.5097]], "relaxed_in": "r²SCAN+U (U = 3 eV on W)", "starting_structure": "a calculated one from the Materials Project"}, "ground_state": {"method": "r²SCAN+U", "program": "dft", "energy_above_hull_meV_per_atom": 0, "band_gap_eV": 1.35, "band_gap_with_spin_orbit_eV": 1.32, "magnetic_order": "antiferromagnetic"}, "notes_on_the_results": {"notes": ["HSE06 with spin–orbit coupling isn't set up here for magnets. The change that the coupling makes in r²SCAN+U would leave a gap of 1.14 eV, but what it does to this partly filled shell there needn't hold in HSE06."]}, "run_times": {"this_property": ["HSE06 single point (20 atoms, 32 k-points, spin-polarised): 66 s on 16 vCPUs (AMD EPYC).", "PBEsol+U single point, 2 runs (20 atoms, 12 k-points, spin-polarised): 13 s each on 4 vCPUs (AMD EPYC).", "PBEsol+U search for the lowest filling of the orbitals (20 atoms, 12 k-points, spin-polarised, light settings): 71 s on 4 vCPUs (AMD EPYC).", "HSE06 single point (20 atoms, 32 k-points, spin-polarised): 2.5 min on 16 vCPUs (AMD EPYC).", "Together these used 63 vCPU-minutes."]}}